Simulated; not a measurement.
{"formula": "LaYZn2As2O2", "space_group": "P4mm", "property": "point defect", "of": {"defect": "N on O's site"}, "method": {"name": "r²SCAN supercell at one k-point, searched from several starting structures in PBEsol, relaxed in VASP, given its energies by single points in our DFT code, corrected for its size, and set against HSE06's band edges", "program": "VASP 6.6.1 for the supercells' structures, with our DFT code for their energies, our DFT code for the band edges and the permittivity, and pydefect 0.10.1 for the correction", "known_error": "Twenty-four acceptors' levels were 0.26 eV from measured ones on average, and mostly too deep; formation energies were 0.5 eV off for Schottky and Frenkel pairs, nearly all in halides, and a like calculation of neutral oxygen vacancies was 0.8 eV off. All those tests but the oxygen vacancies' had VASP's energies for the supercells, and not our DFT code's. The cells weren't relaxed again in our DFT code, which would usually change the energies only slightly."}, "notes": ["Charges from +1 to −1 were calculated, in a supercell of 64 atoms whose images lie 11.4 Å apart. There, at one mean-value k-point, away from Γ, VASP relaxed nine defect structures with PBEsol, and then, with r²SCAN, the best at each charge that the defect held. A relaxation stops, often at its first step in the second functional, once it is predicted to gain under 4 meV more in the first or 8 meV in the second, and that gain is counted. One that runs out of steps may have up to 50 meV left. The size correction (after Kumagai and Oba) uses a static permittivity of 19 to 28 by axis.", "Only the nearest neighbours are listed, so longer bonds may be left out.", "The remaining notes are on the crystal's structure and ground state.", "The gap in r²SCAN is typically 20 to 30% too narrow, by our tests."], "caution": "Some of these results are doubtful; see the notes after them.", "structure": {"cell": {"a": 4.014, "c": 9.005}, "sites": [["La", "1a", 0, 0, 0], ["Y", "1b", 0.5, 0.5, 0.2555], ["Zn", "2c", 0.5, 0, 0.6294], ["As", "1a", 0, 0, 0.456], ["As", "1b", 0.5, 0.5, 0.8042], ["O", "2c", 0.5, 0, 0.1415]], "relaxed_in": "r²SCAN", "starting_structure": "a calculated one from the Open Quantum Materials Database"}, "values": {"host_band_gap_eV": 1.57, "stable_charges": [0, -1], "transition_levels": [{"charges": "0/-1", "above_valence_band_eV": 0.01, "below_conduction_band_eV": 1.56, "kind": "shallow acceptor"}], "formation_energy_with_fermi_level_at_valence_band_top_eV": {"0": 1.35, "-1": 1.37}, "formation_energy_with_fermi_level_in_mid_gap_eV": 0.58, "growth_for_these_energies": {"favours_the_defect": "most", "chemical_potentials_from_elements_at_0_K_eV": {"N": -1.03, "O": -4.5}, "in_equilibrium_with": ["the phases into which the crystal would decompose, in its place", "N₂ gas at 1000 K and 1 bar", "solid LaZnAsO from the Materials Project", "solid YZnAsO from the Materials Project", "solid YAs from the Materials Project", "solid LaZn₁₃ from the Materials Project", "solid LaZn₃As₃ from the Materials Project"]}}, "ground_state": {"method": "r²SCAN", "program": "our DFT code", "energy_above_hull_meV_per_atom": 10, "magnetic_order": "none"}, "notes_on_the_results": {"notes": ["Aligned by the mean electrostatic potential, HSE06's valence-band top lies 0.22 eV below r²SCAN's, and its conduction-band bottom 0.21 eV above r²SCAN's, whose gap is 1.14 eV with the supercell's settings. Unless it is said below, a deep level stays put while those edges move, so its depth changes by that edge's shift.", "The formation energies and levels are from single points in our DFT code with r²SCAN, at the same k-point, on the structures that VASP relaxed: the perfect cell's and the defect's at charges of +1 and −1. The elements' energies are our DFT code's too, as the chemical potentials are. The structures, the spins, the orbitals that decide which states count and the band masses are VASP's. So are r²SCAN's own gap and band edges above.", "The level (0/−1) is shallow: no deeper state of its hole was found by a search that began in PBEsol, and a hydrogen-like model with a calculated band mass of 0.63 free-electron masses binds it by roughly 0.014 eV.", "At a charge of −1, it has 2 Y at 2.21 Å and 2 La at 2.31 Å, where O had 2 Y at 2.25 Å and 2 La at 2.38 Å.", "These energies put the crystal 10 meV per atom above its competing phases of other formulas, which is within the functional's error, so it is taken as level with them, which narrows the chemical potentials' range or fixes them.", "With the Fermi level at the valence-band top, the formation energy is 3.60 eV at a charge of +1. By these runs that charge is never stable, and in a larger cell the defect may not keep it.", "N₂ and O₂ are taken as no richer than at 1000 K and 1 bar, and all else is at 0 K. With the Fermi level less than 0.20 eV below the conduction-band bottom its energy is below zero, so it would form until it had pushed the Fermi level back."]}, "run_times": {"this_property": ["Our DFT code, r²SCAN single point (8 atoms, 64 k-points): 22 s on 4 vCPUs (Intel Xeon).", "Our DFT code, HSE06 single point with band energies (8 atoms, 147 k-points, bands at 1 k-point): 1.8 min on 16 vCPUs (Intel Xeon).", "Our DFT code, r²SCAN single point with band energies (8 atoms, 128 k-points, bands at 4 k-points): 14 s on 4 vCPUs (Intel Xeon).", "Our DFT code, r²SCAN DFPT Γ-point phonons, permittivity and Born charges with their ground state (8 atoms, 144 k-points, 486-point k-mesh for the density and further k-points of its own for the field's response): 90 s on 16 vCPUs (Intel Xeon).", "pydefect, finite-size charge corrections, 8 runs: 1 to 3 s each on 4 vCPUs, summing to 17 s.", "Our DFT code, r²SCAN single point, 3 runs (64 atoms, 1 k-point): from 35 s (charged cell) to 45 s on 4 vCPUs (Intel Xeon), summing to 2.0 min.", "Its runs, timed or not, include those on the perfect crystal, and any on an element, but not those behind its hull of competing phases."]}}